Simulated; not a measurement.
{"series": "H on the dangling bonds in a stack of SiO₂ on Si(001)", "what_changes": "the site", "about": "These values are gathered from the members' own records, and the series may have further members that aren't given here. A pair of members is compared in the methods that have both. The methods disagree on it if two put it in opposite orders, each by more than any stated margin, and it's otherwise too close to tell if one is within that margin. Signs are counted likewise. A percentage is null where the mean size is within the margin. Agreement between methods doesn't show that they're right.", "quantities": [{"quantity": "the binding energy against the free atoms or radicals, in eV, with the Fermi level at mid-gap in Si", "methods_and_checks": ["Plane-wave PAW DFT, with waves that fade out about a cutoff of 510 eV and end at 561, the one k-point (¼, ¼, ¼) and 0.01 eV of Gaussian smearing. The meta-GGA r²SCAN and the screened hybrid HSE06 each relaxed all the atoms, at a fixed lattice. The learned potential PET-MAD proposed the forms. Each defect is in its lowest held charge, and a group such as OH is whole unless a note says otherwise. A layer's band edges are calculated apart, in the same functional on a k-mesh, and lined up by the potential at its inner atoms. They are the bulk material's, and lack a thin layer's confinement, though a monolayer's are those of the lone sheet. A crystal's have r²SCAN's shift from spin–orbit coupling, which nothing else has, and a glass's lie in the tails of its bands. Against 10 measured activation energies of H₂'s reaction with dangling bonds and of the H's loss, with zero-point terms, HSE06 was 0.35 eV off on average (16% of their size). That missed our marks, but beat predicting no change between like cases. The others' mean misses were: HISS 0.36 eV (17%), r²SCAN 0.39 eV (18%). At the Si and Ge of a channel, its barriers counted from H₂ in the gas were on average 0.33 eV too low (21%), and its energies to free an H atom 0.48 eV too high (18%). Some of the measured barriers count from H₂ dissolved in the oxide, which could move that first error by 0.1 eV (6%) either way. Those are all in Si, SiGe, SiC or SiO₂, and no other material's, passivant's or step's energy was checked. r²SCAN's anharmonic X–H stretches were on average 2.6% from 12 measured ones, some of them on free surfaces. That failed our check, as it did no better between like cases than predicting no change. Against 10 measured levels of dangling bonds at Si and SiC under SiO₂, HSE06 was 0.58 eV off on average (28% of the gap). That failed our check, as it did no better between like cases than predicting no change. On Si its +1/0 levels were on average 0.31 eV too low (28%), and its 0/−1 levels 0.13 eV too high (12%). On SiC those of a C adatom over a second-layer C, which may not be the measured centre, were 2.01 eV too high (62%). Against 46 measured levels of main-group defects in bulk crystals, placed in the middle of such stacks' channels, HSE06 gave a value for 43, and was 0.13 eV off on average (7% of the gap). That missed our marks, but beat predicting no change between like cases. Against 24 measured levels of transition metals placed likewise, HSE06 was 0.18 eV off on average (13% of the gap). That passed our check. Against 9 measured levels in insulators, which are less surely assigned, HSE06 gave a value for 7, and was 0.54 eV off on average (8% of the insulator's calculated gap), mostly too low. That missed our marks, but beat predicting no change between like cases. Against 36 measured valence offsets at insulators, HSE06 was 0.73 eV off on average (36% of their size), mostly too low. That missed our marks, but beat predicting no change between like cases. HSE06's isotropic hyperfine couplings were a median of 22% from 9 measured ones. That missed our marks, but beat predicting no change between like cases. For SiO₂ on Si(001), the HSE06 barrier for holes from Si into amorphous SiO₂, as a mean over its interfaces, is 0.74 eV (17%) under the median of 4 laboratories' measurements. For SiO₂ on Si(001), the HSE06 barrier for electrons from the valence edge of Si into amorphous SiO₂, as a mean over its interfaces, is 0.49 eV (12%) under the median of 2 laboratories' measurements."], "members": [{"member": "a dangling bond on O, backed by one Si, at H141, 3.7 Å into the amorphous SiO₂ from interface 1, Si(001) under SiO₂", "note": "At mid-gap HSE06 has the charge −1 when bare, and 0 with the passivant.", "HSE06": 4.08, "HISS": 4.23, "r²SCAN": 3.92}, {"member": "a dangling bond on Si, backed by three O, at H139, 3.1 Å into the amorphous SiO₂ from interface 1, Si(001) under SiO₂", "HSE06": 4.29, "HISS": 4.35, "r²SCAN": 4.29}, {"member": "a dangling bond on Si, backed by three Si (a centre of the Pb family), at H132, 1.0 Å into the Si from interface 1, Si(001) under SiO₂", "HSE06": 3.49, "HISS": 3.54, "r²SCAN": 3.5}, {"member": "a dangling bond on Si, backed by three Si (a model of the Pb1 centre), at H136, 0.7 Å into the Si from interface 2, Si(001) under SiO₂", "HSE06": 3.48, "HISS": 3.54, "r²SCAN": 3.5}, {"member": "a dangling bond on Si, backed by three Si, at H137, 0.8 Å into the Si from interface 2, Si(001) under SiO₂", "HSE06": 3.41, "HISS": 3.48, "r²SCAN": 3.42}, {"member": "a dangling bond on Si, backed by two Si and one O, at H133, 1.3 Å into the Si from interface 1, Si(001) under SiO₂", "HSE06": 3.63, "HISS": 3.7, "r²SCAN": 3.65}], "agreement": {"margin": 0.05, "all methods": {"on_each_member's_sign": {"agree": 6, "disagree": 0}, "on_each_pair's_order": {"agree": 14, "disagree": 0, "too_close_to_tell": 1}}, "HISS against HSE06": {"on_each_member's_sign": {"agree": 6, "disagree": 0}, "on_each_pair's_order": {"agree": 14, "disagree": 0, "too_close_to_tell": 1}, "mean_difference": 0.0767, "mean_absolute_difference_as_percent_of_the_mean_size": 2.1, "mean_absolute_difference_in_changes_between_members_as_percent_of_their_mean_size": 8.5}, "r²SCAN against HSE06": {"on_each_member's_sign": {"agree": 6, "disagree": 0}, "on_each_pair's_order": {"agree": 14, "disagree": 0, "too_close_to_tell": 1}, "mean_difference": -0.0167, "mean_absolute_difference_as_percent_of_the_mean_size": 1.0, "mean_absolute_difference_in_changes_between_members_as_percent_of_their_mean_size": 15.1}}}, {"quantity": "the energy that passivation takes up, in eV, with atoms exchanged with their elements and the Fermi level at mid-gap in Si", "methods_and_checks": ["Plane-wave PAW DFT, with waves that fade out about a cutoff of 510 eV and end at 561, the one k-point (¼, ¼, ¼) and 0.01 eV of Gaussian smearing. The meta-GGA r²SCAN and the screened hybrid HSE06 each relaxed all the atoms, at a fixed lattice. The learned potential PET-MAD proposed the forms. Each defect is in its lowest held charge, and a group such as OH is whole unless a note says otherwise. A layer's band edges are calculated apart, in the same functional on a k-mesh, and lined up by the potential at its inner atoms. They are the bulk material's, and lack a thin layer's confinement, though a monolayer's are those of the lone sheet. A crystal's have r²SCAN's shift from spin–orbit coupling, which nothing else has, and a glass's lie in the tails of its bands. Against 10 measured activation energies of H₂'s reaction with dangling bonds and of the H's loss, with zero-point terms, HSE06 was 0.35 eV off on average (16% of their size). That missed our marks, but beat predicting no change between like cases. The others' mean misses were: HISS 0.36 eV (17%), r²SCAN 0.39 eV (18%). At the Si and Ge of a channel, its barriers counted from H₂ in the gas were on average 0.33 eV too low (21%), and its energies to free an H atom 0.48 eV too high (18%). Some of the measured barriers count from H₂ dissolved in the oxide, which could move that first error by 0.1 eV (6%) either way. Those are all in Si, SiGe, SiC or SiO₂, and no other material's, passivant's or step's energy was checked. r²SCAN's anharmonic X–H stretches were on average 2.6% from 12 measured ones, some of them on free surfaces. That failed our check, as it did no better between like cases than predicting no change. Against 10 measured levels of dangling bonds at Si and SiC under SiO₂, HSE06 was 0.58 eV off on average (28% of the gap). That failed our check, as it did no better between like cases than predicting no change. On Si its +1/0 levels were on average 0.31 eV too low (28%), and its 0/−1 levels 0.13 eV too high (12%). On SiC those of a C adatom over a second-layer C, which may not be the measured centre, were 2.01 eV too high (62%). Against 46 measured levels of main-group defects in bulk crystals, placed in the middle of such stacks' channels, HSE06 gave a value for 43, and was 0.13 eV off on average (7% of the gap). That missed our marks, but beat predicting no change between like cases. Against 24 measured levels of transition metals placed likewise, HSE06 was 0.18 eV off on average (13% of the gap). That passed our check. Against 9 measured levels in insulators, which are less surely assigned, HSE06 gave a value for 7, and was 0.54 eV off on average (8% of the insulator's calculated gap), mostly too low. That missed our marks, but beat predicting no change between like cases. Against 36 measured valence offsets at insulators, HSE06 was 0.73 eV off on average (36% of their size), mostly too low. That missed our marks, but beat predicting no change between like cases. HSE06's isotropic hyperfine couplings were a median of 22% from 9 measured ones. That missed our marks, but beat predicting no change between like cases. For SiO₂ on Si(001), the HSE06 barrier for holes from Si into amorphous SiO₂, as a mean over its interfaces, is 0.74 eV (17%) under the median of 4 laboratories' measurements. For SiO₂ on Si(001), the HSE06 barrier for electrons from the valence edge of Si into amorphous SiO₂, as a mean over its interfaces, is 0.49 eV (12%) under the median of 2 laboratories' measurements."], "members": [{"member": "a dangling bond on O, backed by one Si, at H141, 3.7 Å into the amorphous SiO₂ from interface 1, Si(001) under SiO₂", "note": "At mid-gap HSE06 has the charge −1 when bare, and 0 with the passivant.", "HSE06": -1.81, "HISS": -1.97, "r²SCAN": -1.59}, {"member": "a dangling bond on Si, backed by three O, at H139, 3.1 Å into the amorphous SiO₂ from interface 1, Si(001) under SiO₂", "HSE06": -2.02, "HISS": -2.08, "r²SCAN": -1.96}, {"member": "a dangling bond on Si, backed by three Si (a centre of the Pb family), at H132, 1.0 Å into the Si from interface 1, Si(001) under SiO₂", "HSE06": -1.23, "HISS": -1.28, "r²SCAN": -1.17}, {"member": "a dangling bond on Si, backed by three Si (a model of the Pb1 centre), at H136, 0.7 Å into the Si from interface 2, Si(001) under SiO₂", "HSE06": -1.22, "HISS": -1.28, "r²SCAN": -1.16}, {"member": "a dangling bond on Si, backed by three Si, at H137, 0.8 Å into the Si from interface 2, Si(001) under SiO₂", "HSE06": -1.15, "HISS": -1.22, "r²SCAN": -1.09}, {"member": "a dangling bond on Si, backed by two Si and one O, at H133, 1.3 Å into the Si from interface 1, Si(001) under SiO₂", "HSE06": -1.36, "HISS": -1.44, "r²SCAN": -1.32}], "agreement": {"margin": 0.05, "all methods": {"on_each_member's_sign": {"agree": 6, "disagree": 0}, "on_each_pair's_order": {"agree": 14, "disagree": 0, "too_close_to_tell": 1}}, "HISS against HSE06": {"on_each_member's_sign": {"agree": 6, "disagree": 0}, "on_each_pair's_order": {"agree": 14, "disagree": 0, "too_close_to_tell": 1}, "mean_difference": -0.08, "mean_absolute_difference_as_percent_of_the_mean_size": 5.5, "mean_absolute_difference_in_changes_between_members_as_percent_of_their_mean_size": 9.9}, "r²SCAN against HSE06": {"on_each_member's_sign": {"agree": 6, "disagree": 0}, "on_each_pair's_order": {"agree": 14, "disagree": 0, "too_close_to_tell": 1}, "mean_difference": 0.0833, "mean_absolute_difference_as_percent_of_the_mean_size": 5.7, "mean_absolute_difference_in_changes_between_members_as_percent_of_their_mean_size": 14.4}}}]}